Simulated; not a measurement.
{"formula": "TlBiP2S7", "space_group": "P2_1/c", "property": "orbital make-up of the electronic states", "method": {"name": "r²SCAN, with Löwdin's projections of the states", "program": "our DFT code", "known_error": "In our tests on 61 crystals, our DFT code and VASP agreed within 0.05 eV on a centre and 1 point on a share nine times in ten, but another choice of orbitals often changes a share by 10 to 60% of itself, and typically moves a centre by 0.1 eV, or by 0.3 for an early metal's d and 0.7 for a metal's p."}, "notes": ["Our DFT code projects the states on free atoms' orbitals, made orthogonal by Löwdin's method, and our own script averages over energy, so counts and shares are approximate.", "A shell's centre is the mean energy of the middle 80% of its filled states, over all its element's atoms, and its marks are the means around their 10% and 90% points. Its count includes its share of the bonds, so a formally empty shell has one too.", "Energies are from the valence-band top, and states are counted down to −17 eV. A shell may have gaps between its marks, so its centre is a mean and needn't be a level. Weight in a distant band can pull a mark far out, and the centre too.", "The shares of the highest filled and the lowest empty state are means over any states that are degenerate with them. Those within 0.3 eV can differ, since a flatter band nearby can outweigh that state.", "The rest of the states lies in shells that aren't named, such as most elements' outer s, or in no orbital, as between the atoms.", "These states are calculated without spin–orbit coupling, which would split Bi 6p and Tl 6p.", "The remaining notes are on the crystal's structure and ground state.", "Without spin–orbit coupling, the gap in r²SCAN of a compound of Pb, Bi or Po can be far wider than the real one, as it is in PbTe and Bi₂Te₃.", "With spin–orbit coupling a gap in r²SCAN is usually too narrow, so it needn't be nearer the real one than the gap without."], "caution": "The crystal's structure or ground state is in some doubt; see the notes after the results.", "values": {"filled_shells": {"Tl 6s": {"electrons_per_atom": 2.0, "centre_eV": -3.84, "lower_mark_eV": -5.4, "upper_mark_eV": -0.8}, "Tl 6p": {"electrons_per_atom": 0.8, "centre_eV": null, "lower_mark_eV": null, "upper_mark_eV": -0.9}, "Bi 6s": {"electrons_per_atom": 2.0, "centre_eV": -9.75, "lower_mark_eV": -12.5, "upper_mark_eV": -3.1}, "Bi 6p": {"electrons_per_atom": 2.1, "centre_eV": null, "lower_mark_eV": null, "upper_mark_eV": -1.8}, "P 3p": {"electrons_per_atom": 2.8, "centre_eV": null, "lower_mark_eV": null, "upper_mark_eV": -3.6}, "S 3p": {"electrons_per_atom": 4.5, "centre_eV": -2.3, "lower_mark_eV": -6.2, "upper_mark_eV": -0.5}}, "shares_within_0.3_eV_of_the_valence_band_top_percent": {"S 3p": 92, "Tl 6s": 4, "Bi 6s": 1, "Tl 6p": 1, "P 3p": 1, "the rest": 2}, "shares_within_0.3_eV_of_the_conduction_band_bottom_percent": {"Bi 6p": 44, "S 3p": 29, "P 3p": 6, "Tl 6p": 5, "the rest": 17}, "shares_of_the_highest_filled_state_percent": {"S 3p": 89, "Tl 6s": 7, "Bi 6s": 1, "the rest": 2}, "shares_of_the_lowest_empty_state_percent": {"Bi 6p": 44, "S 3p": 27, "P 3p": 7, "Tl 6p": 2, "the rest": 18}}, "structure": {"cell": {"a": 9.602, "b": 12.521, "c": 9.184, "beta": 90.68}, "sites": [["Tl", "4e", 0.1166, 0.1868, 0.1168], ["Bi", "4e", 0.3433, 0.6374, 0.6304], ["P", "4e", 0.2226, 0.6054, 0.9836], ["P", "4e", 0.3208, 0.0356, 0.8011], ["S", "4e", 0.1169, 0.707, 0.1125], ["S", "4e", 0.126, 0.5558, 0.7969], ["S", "4e", 0.1707, 0.5308, 0.4278], ["S", "4e", 0.2464, 0.0475, 0.582], ["S", "4e", 0.3472, 0.1915, 0.848], ["S", "4e", 0.4069, 0.674, 0.9327], ["S", "4e", 0.4983, 0.5517, 0.3128]], "relaxed_in": "r²SCAN", "starting_structure": "a measured one from the Crystallography Open Database"}, "ground_state": {"method": "r²SCAN", "program": "our DFT code", "energy_above_hull_meV_per_atom": 0, "magnetic_order": "none"}, "notes_on_the_results": {"notes": ["Part of Tl 6p lies far down, among the s bands, which pull its lower mark down to −13.6 eV, and can pull its centre too, which comes out at −4.09 eV, so neither is given as a value.", "Part of Bi 6p lies far down, among the s bands, which pull its lower mark down to −11.0 eV, and can pull its centre too, which comes out at −3.87 eV, so neither is given as a value.", "Part of P 3p lies far down, among the s bands, which pull its lower mark down to −13.1 eV, and can pull its centre too, which comes out at −7.55 eV, so neither is given as a value.", "The remaining notes are on the crystal's structure and ground state.", "The ground state's band edges weren't searched for again with spin–orbit coupling, so its gap with that may be too wide."]}, "run_times": {"this_property": ["Our DFT code, r²SCAN single point with density of states (44 atoms, 3×3×3 k-mesh, 180-point k-mesh for the density of states): 2.5 min on 16 vCPUs (AMD EPYC)."]}}